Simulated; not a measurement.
{"formula": "Ti3Te4", "space_group": "P6_3/m", "property": "a calculation that gave no result", "of": {"calculation": "magnetocrystalline anisotropy", "settings": {"functional": "r2SCAN", "self-consistent": false}}, "method": {"name": "magnetocrystalline anisotropy, for the crystal as relaxed in r²SCAN+rVV10", "program": "dft"}, "caution": "The crystal's structure or ground state is in some doubt; see the notes after the results.", "structure": {"cell": {"a": 10.523, "c": 3.869}, "sites": [["Ti", "6h", 0.4909, 0.1227, 0.25], ["Te", "2c", "1/3", "2/3", 0.25], ["Te", "6h", 0.3419, 0.2915, 0.25]], "relaxed_in": "r²SCAN+rVV10", "starting_structure": "a guess, made by putting other elements into another crystal's structure, and relaxing or resizing it with learned potentials"}, "ground_state": {"method": "r²SCAN+rVV10", "program": "dft", "energy_above_hull_meV_per_atom": 12, "magnetic_order": "ferrimagnetic", "kind_of_order_is_decided_in_this_method": false}, "notes_on_the_results": {"notes": ["The anisotropy is not settled, since the spins' response to spin–orbit coupling comes out unstable. An unstable response may be the method's fault, or the calculated collinear order may be no minimum.", "The remaining notes are on the crystal's structure and ground state.", "The crystal lies 12 meV per atom above another structure of this formula, one from the Materials Project in space group C2/m.", "The magnetic order is undecided, since the lowest states are too close to rank with confidence. Only some starts reach its moments, and DFT often gives such a metal moments that the real one lacks, so this one's may not be real.", "In its magnetic order, a distortion strains the crystal by up to 0.5% and shifts atoms by up to 0.02 Å, which is averaged out in the structure that is given."]}, "run_times": {"this_calculation": ["r²SCAN single point with force-theorem magnetic anisotropy, stopped by an error, 3 runs (14 atoms, 120 k-points, spin-polarised): 2.2 to 5.1 min each on 16 vCPUs (AMD EPYC), summing to 9.7 min."]}}